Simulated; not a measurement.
{"formula": "Ba6BiI5", "space_group": "C2/m", "property": "plasma frequency and Fermi velocity", "method": {"name": "r²SCAN+rVV10", "program": "The DFT code and BoltzTraP2 26.3.1", "known_error": "In our tests on 28 metals, its plasma frequencies missed the measured ones by 13% in the median and were mostly too high, most of all in the magnets Fe and FeSn, at 1.7 and 2.6 times the measured."}, "notes": ["BoltzTraP2 interpolated the bands from 2663 irreducible k-points. The sums over the Fermi surface are at 300 K, without spin–orbit coupling. The plasma frequency is Drude's, unscreened. All electrons are taken to have one mean free path λ, which isn't calculated. Correlations that make electrons heavier are left out."], "values": {"plasma_frequency_eV": 3.48, "rms_fermi_velocity_1e5_m_per_s": 6.02, "resistivity_times_mean_free_path_1e-16_ohm_m2": 25.7, "lowest_plasma_frequency_eV": 3.39, "highest_plasma_frequency_eV": 3.63, "resistivity_times_mean_free_path_along_best_axis_1e-16_ohm_m2": 24.1, "resistivity_times_mean_free_path_along_worst_axis_1e-16_ohm_m2": 26.7}, "structure": {"cell": {"a": 8.55, "b": 14.795, "c": 8.543, "beta": 109.43}, "sites": [["Ba", "4i", 0.2441, 0, 0.7529], ["Ba", "8j", 0.2446, 0.1632, 0.2442], ["Bi", "2a", 0, 0, 0], ["I", "2d", 0, 0.5, 0.5], ["I", "4g", 0, 0.3336, 0], ["I", "4h", 0, 0.1688, 0.5]], "relaxed_in": "r²SCAN+rVV10", "starting_structure": "a calculated one from the Alexandria database"}, "ground_state": {"method": "r²SCAN+rVV10", "program": "dft", "energy_above_hull_meV_per_atom": 1, "magnetic_order": "none"}, "notes_on_the_results": {"notes": ["The plasma frequency is 3.63 eV at 8° from [101], 3.42 at 8° from [10−1] and 3.39 along b, with a root mean square of 3.48. On their own k-mesh, these sums have 0.54 states per eV and atom at the Fermi level.", "The resistivity times λ is 24.1 × 10⁻¹⁶ Ω m² at 11° from [101], 26.6 along b and 26.7 at 11° from [10−1], with a harmonic mean of 25.7."]}, "run_times": {"this_property": ["r²SCAN+rVV10 single point with band energies, 9 runs (12 atoms, 96 k-points): from 27 s (bands at 55 k-points) to 5.5 min (bands at 2,663 k-points) on 16 vCPUs (Intel Xeon), summing to 15 min.", "BoltzTraP2, band interpolation and Boltzmann transport, 5 runs (12 atoms, 6 bands): from 4 s (366 irreducible k-points) to 38 s (2,663 irreducible k-points) on 4 vCPUs (AMD EPYC), summing to 61 s.", "Together these used 4.0 vCPU-hours."]}}